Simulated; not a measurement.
{"formula": "BaSr2(BO3)2", "space_group": "C2/m", "property": "spin–orbit splittings at the band edges", "method": {"name": "r²SCAN with spin–orbit coupling", "program": "dft", "known_error": "In our tests on 11 semiconductors with no atom heavier than tellurium, r²SCAN's split-off energies were typically 5% under the measured ones (in Carrier and Wei, arXiv:cond-mat/0403409), while its gaps are usually too narrow, and its spin splittings have had only one test against measurement (Sakano et al., arXiv:1205.3005)."}, "notes": ["The bands, and so the gap, were made self-consistent with spin–orbit coupling, with no atom moved.", "The crystal has an inversion, which with time reversal keeps every level twofold, so no band's spins are split.", "The remaining notes are on the crystal's structure and ground state.", "The gap in r²SCAN is typically 20 to 30% too narrow, by our tests."], "values": {"r²SCAN_gap_without_the_coupling_eV": 3.59, "r²SCAN_gap_with_the_coupling_eV": 3.59, "valence_top_at": "Γ", "conduction_bottom_at": "Γ", "valence_spin_splitting_meV": 0, "valence_spin_splitting_coefficient_α_eV_Å": 0, "conduction_spin_splitting_meV": 0, "conduction_spin_splitting_coefficient_α_eV_Å": 0}, "structure": {"cell": {"a": 9.292, "b": 5.22, "c": 7.217, "beta": 114.18}, "sites": [["Ba", "2a", 0, 0, 0], ["Sr", "4i", 0.1904, 0, 0.6456], ["B", "4i", 0.4721, 0, 0.2817], ["O", "4i", 0.3121, 0, 0.1719], ["O", "8j", 0.057, 0.2728, 0.3331]], "relaxed_in": "r²SCAN", "starting_structure": "a calculated one from the Open Quantum Materials Database"}, "ground_state": {"method": "r²SCAN", "program": "dft", "energy_above_hull_meV_per_atom": 84, "magnetic_order": "none"}, "notes_on_the_results": {"notes": ["Without the coupling, neither edge is a threefold level that lies clear of the other bands, so no split-off energy is given."]}, "run_times": {"this_property": ["r²SCAN+SOC single point with band energies (11 atoms, 60 k-points, with a search for the band edges over many further k-points): 12 s on 16 vCPUs (AMD EPYC)."]}}